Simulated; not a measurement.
{"formula": "Sr2Cu3As4", "space_group": "P-4m2", "property": "Bader charges", "method": {"name": "r²SCAN, with Bader's analysis of the density", "program": "our DFT code", "known_error": "In our tests on over 100 crystals, our DFT code's and VASP's mean charges of an element differed by 0.01 e in the median, and by about 0.3 e at most, in perchlorates, where our DFT code's match a calculation with all the electrons."}, "notes": ["Sites are numbered by element in the order of the structure's list, and are given only where an element's atoms differ by 0.05 e or more.", "A Bader charge is not an oxidation state: in a salt it's usually smaller, and in an alloy it also counts how the atoms share the space.", "Our own script averages the atoms' charges, and gives any maximum of the density on a bond between two like atoms of a non-metal or metalloid to those atoms.", "Electrons between the atoms, as in an electride, count as an atom's unless the density has a maximum there."], "structure": {"cell": {"a": 4.241, "c": 10.093}, "sites": [["Sr", "2g", 0, 0.5, 0.2646], ["Cu", "1a", 0, 0, 0], ["Cu", "1b", 0.5, 0.5, 0], ["Cu", "1c", 0.5, 0.5, 0.5], ["As", "2g", 0, 0.5, 0.6218], ["As", "2g", 0, 0.5, 0.8721]], "relaxed_in": "r²SCAN", "starting_structure": "a calculated one, made by putting other elements into a structure from the Materials Project or the Crystallography Open Database and relaxing it with the learned potential PET-OMat"}, "values": {"mean_charges_e": {"Sr": 1.42, "Cu": 0.09, "As": -0.78}, "charges_of_unlike_sites_e": {"Cu1": 0.12, "Cu2": 0.13, "Cu3": 0.04, "As1": -0.81, "As2": -0.75}, "mean_basin_volumes_Å3": {"Sr": 18.1, "Cu": 14.8, "As": 25.3}}, "ground_state": {"method": "r²SCAN", "program": "our DFT code", "energy_above_hull_meV_per_atom": 13, "magnetic_order": "none"}, "run_times": {"this_property": ["Our DFT code, r²SCAN single point with Bader charges (9 atoms, 486 k-points): 43 s on 4 vCPUs (AMD EPYC)."]}}